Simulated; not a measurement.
{"formula": "K2B4O5(OH)4", "space_group": "Pbcn", "property": "relaxed structure and formation energy", "method": {"name": "r²SCAN", "program": "dft", "known_error": "On oxides and halides in our tests, it missed measured formation enthalpies by 0.07 eV per atom and volumes by 1% on average. Its competing phases and elements may have used any of our builds. Put on one zero, their energies agreed within 0.13 meV per atom in nine of ten, but about one magnetic run in fifty ended in another state."}, "notes": ["The hull is built from a list of measured and predicted phases of these elements, in the same method. Most of those were relaxed by a learned potential and then loosely by DFT, which in a few left the potential's cell as it was.", "The formation energy leaves out zero-point energy, which matters with so much hydrogen.", "A label such as H1 counts that element's sites, in the structure's order.", "The formation energy is relative to bcc K, H₂ molecules, α-rhombohedral B and O₂ molecules.", "Our list of phases has no other structure of this formula, so none was compared.", "The gap in r²SCAN is typically 20 to 30% too narrow, by our tests."], "values": {"formation_energy_eV_per_atom": -2.104, "energy_above_hull_meV_per_atom": 0, "cohesive_energy_eV_per_atom": 5.33, "band_gap_eV": 5.86, "gap_is_direct": true, "least_direct_gap_eV": 5.86, "density_g_per_cm3": 2.19, "volume_Å3_per_atom": 10.75, "magnetic_order": "none", "dimensions_of_bonding": 3, "is_polar": false, "nearest_neighbours_Å": {"H–O": 0.98, "B–O": 1.37, "K–O": 2.71}, "neighbours": {"K": "8 O at 2.71 to 3.42 Å [1 more O at 3.75 Å]", "H1 and H2": "1 O at 0.98 Å, facing 1 O at 1.77 to 1.83 Å (O–H···O 162 to 172°)", "B1": "4 O (1 at 1.45, 1 at 1.47 and 2 at 1.50 Å)", "B2": "3 O at 1.37 Å", "O1": "2 B at 1.47 Å (110° apart)", "O2": "2 B at 1.37 and 1.50 Å (119° apart) and 2 K at 3.05 and 3.42 Å", "O3": "1 H at 0.98 Å, 1 B at 1.45 Å and 3 K (1 at 2.76, 1 at 2.86 and 1 at 2.87 Å)", "O4": "2 B at 1.37 and 1.50 Å (118° apart) and 2 K at 2.75 and 2.81 Å", "O5": "1 H at 0.98 Å, 1 B at 1.37 Å and 1 K at 2.71 Å"}, "shortest_distances_of_other_pairs_Å": {"K–B": 3.37, "K–K": 3.9}, "lowest_mixture_of_other_formulas": [{"formula": "K4B10O15(OH)4", "space_group": "C2/c", "share_of_atoms": 0.449, "formation_energy_eV_per_atom": -2.347, "structure_is_from": "the Materials Project"}, {"formula": "K2B4O5(OH)4·H2O", "space_group": "P-1", "share_of_atoms": 0.356, "formation_energy_eV_per_atom": -1.961}, {"formula": "K3B3O4(OH)4·2H2O", "space_group": "Cmc2_1", "share_of_atoms": 0.194, "formation_energy_eV_per_atom": -1.791}], "energy_above_that_mixture_meV_per_atom": -3}, "measured": ["Measured at an unlisted temperature: a = 10.205 Å, b = 6.629 Å and c = 12.045 Å (Shi et al., New Journal of Chemistry, 2019; COD 7058576). The relaxed volume is 0.3% larger. In the measured cell, the relaxed fractional coordinates put every atom but H within 0.10 Å of its measured place, and every H within 0.20 Å. A measured place of H is often rough, above all where it was found with X-rays, which hardly see H and put it too near the atom that it is bonded to.", "Measured: volume 10.72 Å³/atom (296 K, diffraction)."], "structure": {"cell": {"a": 10.156, "b": 6.635, "c": 12.129}, "sites": [["K", "8d", 0.1398, 0.1585, 0.0683], ["H", "8d", 0.0856, 0.3341, 0.4998], ["H", "8d", 0.146, 0.1433, 0.8071], ["B", "8d", 0.0467, 0.3719, 0.659], ["B", "8d", 0.1676, 0.4604, 0.3083], ["O", "4c", 0, 0.7547, 0.25], ["O", "8d", 0.0604, 0.5142, 0.8758], ["O", "8d", 0.0855, 0.2496, 0.5657], ["O", "8d", 0.1625, 0.4929, 0.6987], ["O", "8d", 0.2211, 0.1175, 0.8563]], "relaxed_in": "r²SCAN", "before_relaxation": {"source": "a measured one from the Crystallography Open Database", "space_group": "Pbcn", "cell": {"a": 10.205, "b": 6.629, "c": 12.045}, "sites": [["K", "8d", 0.1395, 0.1684, 0.0674], ["H", "8d", 0.088, 0.317, 0.512], ["H", "8d", 0.162, 0.127, 0.81], ["B", "8d", 0.046, 0.3604, 0.6589], ["B", "8d", 0.1666, 0.4746, 0.3088], ["O", "4c", 0, 0.7677, 0.25], ["O", "8d", 0.0609, 0.4998, 0.8768], ["O", "8d", 0.0859, 0.2378, 0.5658], ["O", "8d", 0.1604, 0.4827, 0.6984], ["O", "8d", 0.2231, 0.1031, 0.8562]]}}, "notes_on_the_results": {"notes": ["DFT reaches this structure both by itself and after a learned potential has taken the relaxation's first steps. No distortion of lower symmetry was looked for, except any that an order of spins or orbitals brings, so the crystal may be unstable against one.", "Through its 4 O, B1 shares corners with 3 B (B–O–B 110 to 119°). Through its 3 O, B2 shares corners with 2 B (B–O–B 118 to 119°). That count leaves out K.", "The relaxed crystal is itself among the listed phases, and the Materials Project or the COD lists a sample in its space group.", "No moments survive from a start with parallel spins.", "The band gap is direct, at Γ."]}, "run_times": {"relaxation_and_ground_state": ["The learned potential PET-MAD, first guess at the structure, which DFT may not use (76 atoms): 30 s on 4 vCPUs (AMD EPYC).", "r²SCAN single point, 3 runs (76 atoms): from 15 s (12 k-points, spin-polarised) to 20 s (54 k-points) on 16 vCPUs (AMD EPYC), summing to 52 s.", "r²SCAN relaxation, 2 runs (76 atoms, 12 k-points, 6 steps): 24 to 26 s each on 16 vCPUs (AMD EPYC).", "r²SCAN single point with band energies, 2 runs (76 atoms, 12 k-points): 13 s (bands at 4 k-points) and 19 s (bands at 47 k-points) on 16 vCPUs (AMD EPYC).", "Together these used 38 vCPU-minutes."]}}